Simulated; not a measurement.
{"formula": "Ni2Pd3Pt3", "space_group": "Immm", "property": "electric field gradients and quadrupole couplings", "method": {"name": "r²SCAN", "program": "our DFT code", "known_error": "These runs use our DFT code's usual PAW data, as the ground state did."}, "notes": ["The gradients are for atoms at rest. Vzz is the tensor's principal value of largest size. A coupling is the size of eQVzz/h, for the isotope's tabulated quadrupole moment Q (Stone, IAEA, INDC(NDS)-0833, 2021). A site's number counts its element's sites in the structure's order.", "Spin–orbit coupling is left out, which can move the gradients at and beside Pt. In our tests it moved some heavy elements' by next to nothing, and Bi's in Bi₂Se₃ by over half.", "The gradients are those of the magnetic state, whose order, uneven filling of the orbitals or slight distortion can give a site a gradient or an asymmetry that the structure's symmetry forbids. Where it makes a site's atoms differ, the largest is given. An NQR line leaves out the hyperfine field of that order, which would split it.", "The remaining notes are on the crystal's structure and ground state.", "r²SCAN can give a metal moments that are too large, or that the real one lacks, and can choose the wrong order."], "caution": "Some of these results are doubtful; see the notes after them.", "structure": {"cell": {"a": 3.876, "b": 3.887, "c": 14.938}, "sites": [["Ni", "4i", 0, 0, 0.2501], ["Pd", "2a", 0, 0, 0], ["Pd", "4j", 0.5, 0, 0.1353], ["Pt", "2c", 0.5, 0.5, 0], ["Pt", "4j", 0.5, 0, 0.3636]], "relaxed_in": "r²SCAN", "starting_structure": "a calculated one from the Alexandria database"}, "values": {"sites": {"Ni": {"Vzz_1e21_V_per_m2": 1.92, "asymmetry": 0.29, "isotope": "61Ni", "quadrupole_coupling_size_MHz": 7.54, "highest_NQR_line_MHz": 3.82}, "Pd1": {"Vzz_1e21_V_per_m2": -1.39, "asymmetry": 0.14, "isotope": "105Pd", "quadrupole_coupling_size_MHz": 22.1, "highest_NQR_line_MHz": 6.61}, "Pd2": {"Vzz_1e21_V_per_m2": 0.37, "asymmetry": 0.75, "isotope": "105Pd", "quadrupole_coupling_size_MHz": 5.98, "highest_NQR_line_MHz": 1.65}, "Pt1": {"Vzz_1e21_V_per_m2": -1.53, "asymmetry": 0.41, "Vzz_axis": "along c"}, "Pt2": {"Vzz_1e21_V_per_m2": -1.35, "asymmetry": 0.52, "Vzz_axis": "along a"}}}, "ground_state": {"method": "r²SCAN", "program": "our DFT code", "energy_above_hull_meV_per_atom": 22, "magnetic_order": "ferromagnetic"}, "notes_on_the_results": {"notes": ["By Löwdin's projections in our DFT code, Pt1's d orbitals hold 9.03 electrons, and dxy + dx²−y² − (dxz + dyz)/2 − dz² is −0.02, with z along the axis of Vzz; Pt2's d orbitals hold 9.03 electrons, and dxy + dx²−y² − (dxz + dyz)/2 − dz² is +0.02, with z along the axis of Vzz. These counts move charge from anions to cations, so they compare only between sites with like neighbours, and to about 0.03 electron. A positive imbalance makes Vzz more positive, but uneven p orbitals, which aren't counted, often outweigh it.", "The gradient at Pd1, Pd2, Pt1 and Pt2 is what is left of large parts that cancel. In our repeats of gradients over 0.3 × 10²¹ V/m² that passed our other checks, our DFT code's and VASP's sizes differed by over a quarter at 3 of 36 sites of Pd.", "The gradient at Ni is less sure than the known error says. In our repeats of gradients over 0.3 × 10²¹ V/m² that passed our other checks, our DFT code's and VASP's sizes differed by over a quarter at 17 of 48 sites of Ni, against 4% of the sites of most other elements.", "At Ni, Pd1 and Pd2, a coarser mesh of k-points may change the gradient by up to a quarter, or by 0.04 × 10²¹ V/m² where it is small.", "We haven't compared a gradient at Pt1 and Pt2 with measurement, so the known error doesn't cover it."]}, "run_times": {"this_property": ["Our DFT code, r²SCAN single point with electric field gradients (8 atoms, 3,969 k-points, spin-polarised): 90 s on 16 vCPUs (Intel Xeon).", "Our DFT code, r²SCAN single point with electric field gradients on a coarser k-mesh as a check (8 atoms, 1,728 k-points, spin-polarised): 58 s on 16 vCPUs (Intel Xeon).", "Our DFT code, r²SCAN single point (8 atoms, 800 k-points, spin-polarised): 45 s on 16 vCPUs (AMD EPYC).", "Together these used 51 vCPU-minutes."]}}